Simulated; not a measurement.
{"formula": "BaAl2Si2O8", "space_group": "C2/c", "property": "Bader charges", "method": {"name": "r²SCAN, with Bader's analysis of the density", "program": "our DFT code", "known_error": "In our tests on over 100 crystals, our DFT code's and VASP's mean charges of an element differed by 0.01 e in the median, and by about 0.3 e at most, in perchlorates, where our DFT code's match a calculation with all the electrons."}, "notes": ["A Bader charge is not an oxidation state: in a salt it's usually smaller, and in an alloy it also counts how the atoms share the space.", "Our own script averages the atoms' charges, and gives any maximum of the density on a bond between two like atoms of a non-metal or metalloid to those atoms.", "The remaining notes are on the crystal's structure and ground state.", "The gap in r²SCAN is typically 20 to 30% too narrow, by our tests."], "structure": {"cell": {"a": 13.31, "b": 13.079, "c": 8.657, "beta": 100.89}, "sites": [["Ba", "8f", 0.1856, 0.25, 0.2173], ["Al", "8f", 0.0768, 0.1273, 0.534], ["Al", "8f", 0.1332, 0.4331, 0.8907], ["Si", "8f", 0.0763, 0.3648, 0.5251], ["Si", "8f", 0.1416, 0.0688, 0.9019], ["O", "8f", 0.0467, 0.3712, 0.9891], ["O", "8f", 0.0557, 0.1192, 0.9897], ["O", "8f", 0.1069, 0.25, 0.4762], ["O", "8f", 0.1175, 0.4356, 0.3967], ["O", "8f", 0.1309, 0.054, 0.402], ["O", "8f", 0.1353, 0.3863, 0.7033], ["O", "8f", 0.1395, 0.1137, 0.7275], ["O", "8f", 0.2496, 0.1123, 0.0028]], "relaxed_in": "r²SCAN", "starting_structure": "a calculated one from the Materials Project"}, "values": {"mean_charges_e": {"Ba": 1.7, "Al": 2.58, "Si": 3.33, "O": -1.69}, "mean_basin_volumes_Å3": {"Ba": 25.8, "Al": 3.5, "Si": 2.8, "O": 18.3}}, "ground_state": {"method": "r²SCAN", "program": "our DFT code", "energy_above_hull_meV_per_atom": 0, "magnetic_order": "none"}, "run_times": {"this_property": ["Our DFT code, r²SCAN single point with Bader charges (52 atoms, 60 k-points): 38 s on 16 vCPUs (AMD EPYC)."]}}